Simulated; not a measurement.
{"material": "amorphous Ga₂₄Se₇₆", "family": "selector and phase-change alloys", "design": {"base": "Se", "second": "Ga", "second_percent": 24, "third": null, "third_percent": 0, "fourth": null, "fourth_percent": 0}, "nominal_atomic_percent": {"Ga": 24.0, "Se": 76.0}, "method": "One cell of this glass, which learned potentials quenched from the melt and DFT then relaxed. One cell's values scatter about the glass's. The melts were cooled under a load, which was chosen to bring six trial glasses near their measured densities. So fast a quench leaves more disorder than a real glass has, and the composition may really crystallise or unmix. VASP then calculated the cells in r²SCAN+rVV10 at one k-point, without spin. A cell counts as relaxed if no force is over 0.15 eV/Å. A learned potential proposes how the ions follow a strain or a field, and directions in which it slides are pinned. That can leave one cell's modulus a fifth too high. The moduli are Voigt's averages, an upper bound. Neighbours are counted within 0.4 Å of the sum of their covalent radii but not across four-membered rings, and their means are over the atoms. The mean bond length averages each kind of bond's median. The formation energy is from the elements' crystals and molecules, whose runs had their own cutoff and k-meshes, with no correction. The electrons' responses are plain r²SCAN's. The spectrum is of independent electrons on a finer mesh, with the empty bands raised by HSE06's shift. Tauc's line is fitted where α is 100,000 to 400,000 per cm. The index is at 1550 nm, from that spectrum alone. The index leaves out the defects' absorption, below the Tauc gap or under 0.25 eV in r²SCAN. A nearly gapless cell's index can be a fifth from the others'.", "check_against_measurements": {"summary": "Against measurements on chalcogenide films and glasses, this method's mean error, and its root-mean-square error in a change, were: density 3% low and 4% (32 cases, and 1 with no value); Young's modulus 14% low and 20% (32 cases); index 7% high and 11% (18 cases); dielectric constant κ 4% high and 24% (8 cases, and 2 with no value); Tauc gap 22% low and 29% (27 cases). Over amorphous materials of all sorts, they were 1% high and 2% for 50 bond lengths, and 1% high and 13% for 53 coordination numbers. Between like materials the Tauc gap did no better than predicting no change. There were too few cases to judge dielectric constant κ. No formation energy or thermal conductivity was compared.", "properties": {"density": {"bar": "met", "least_change_taken_as_resolved": "10%"}, "Young's modulus": {"bar": "missed, with an error in a change of 20%, against a bar of 13% and 44% for predicting no change", "least_change_taken_as_resolved": "22%"}, "refractive index": {"bar": "missed, with an error in a change of 11%, against a bar of 3.5% and 22% for predicting no change", "least_change_taken_as_resolved": "13%"}, "mean bond length": {"bar": "missed, with an error in a change of 2.7% among films, against a bar of 2% and 22% for predicting no change", "least_change_taken_as_resolved": "4%"}, "mean coordination number": {"bar": "missed, with an error in a change of 13% (15% among films), against a bar of 10% and 69% for predicting no change", "least_change_taken_as_resolved": "17%"}}, "failed": {"Tauc gap, between like materials": "an error in a change of 29%, against a bar of 9% and 24% for predicting no change"}}, "atoms_in_the_cell": {"Ga": 24, "Se": 76}, "density_g_per_cm3": 4.507, "mean_coordination": 2.68, "mean_bond_length_angstrom": 2.408, "formation_energy_ev_per_atom": -0.311, "failures": ["It gave no elastic constants. The learned potential, which proposes the ions' moves, kept sliding into other minima."], "structure_from_the_learned_potential": {"cubic_cell_side_angstrom": 14.101, "positions_angstrom": {"Ga": [[4.539, 10.507, 10.661], [1.051, 6.544, 13.924], [9.466, 7.57, 11.643], [14.052, 10.909, 4.987], [6.049, 10.484, 4.534], [6.049, 7.974, 11.684], [0.761, 7.431, 5.891], [13.034, 6.57, 11.214], [7.58, 4.606, 10.561], [1.68, 3.873, 6.766], [10.714, 5.461, 8.741], [2.385, 7.529, 11.101], [13.876, 3.395, 13.373], [10.688, 3.75, 11.963], [11.378, 10.367, 2.085], [2.833, 9.937, 5.511], [2.976, 1.211, 8.884], [4.987, 7.024, 8.883], [5.562, 3.765, 7.737], [2.648, 1.095, 12.363], [1.559, 8.344, 3.022], [1.43, 12.508, 10.903], [13.019, 11.639, 13.364], [3.505, 1.698, 4.972]], "Se": [[10.238, 7.214, 1.597], [11.96, 2.057, 13.091], [2.425, 12.805, 13.178], [12.065, 9.687, 4.429], [3.339, 0.558, 2.892], [2.331, 5.285, 12.15], [10.858, 12.71, 1.924], [11.023, 12.018, 5.128], [8.42, 3.72, 12.581], [0.324, 1.865, 6.936], [8.917, 0.472, 5.368], [9.068, 10.059, 6.311], [7.217, 8.782, 5.851], [7.319, 2.862, 9.011], [8.429, 11.69, 8.005], [5.686, 11.893, 12.344], [1.739, 10.766, 3.386], [4.874, 0.104, 9.751], [2.7, 7.544, 1.158], [11.174, 6.134, 12.641], [5.389, 2.848, 0.366], [5.795, 5.974, 6.941], [13.134, 13.053, 5.439], [9.09, 4.085, 3.086], [1.043, 0.354, 3.31], [6.596, 1.857, 2.201], [12.008, 1.479, 2.857], [4.506, 11.468, 6.079], [5.452, 5.728, 11.006], [1.142, 0.85, 10.427], [3.265, 3.597, 8.66], [7.808, 8.343, 13.171], [11.229, 9.27, 9.044], [0.331, 8.239, 12.179], [6.144, 6.202, 0.933], [14.08, 5.485, 6.987], [9.252, 9.265, 2.177], [0.393, 13.339, 0.167], [10.459, 1.39, 6.946], [3.016, 7.57, 4.957], [5.094, 9.436, 2.568], [12.479, 7.227, 8.901], [2.763, 3.909, 4.66], [6.678, 12.28, 1.559], [10.822, 12.636, 13.674], [7.69, 0.206, 0.984], [0.09, 2.528, 3.174], [10.573, 13.408, 10.448], [13.536, 5.191, 0.822], [11.314, 3.315, 5.984], [3.9, 8.896, 12.421], [2.661, 7.431, 8.801], [11.651, 3.558, 9.767], [13.025, 9.633, 0.598], [10.257, 6.041, 3.633], [0.779, 9.714, 6.923], [2.175, 0.404, 6.68], [10.642, 12.442, 8.188], [8.316, 13.833, 10.648], [7.798, 11.874, 3.613], [1.839, 2.457, 0.001], [6.206, 9.132, 9.5], [4.871, 1.583, 11.586], [2.842, 11.423, 9.322], [8.727, 6.573, 9.573], [10.643, 2.931, 1.639], [13.541, 7.511, 3.808], [0.278, 4.503, 11.07], [9.826, 5.014, 6.578], [5.756, 2.315, 5.683], [7.897, 11.72, 11.784], [6.91, 0.371, 6.5], [4.28, 4.672, 1.234], [13.399, 11.538, 11.01], [6.336, 7.408, 2.859], [10.685, 9.607, 11.262]]}}, "structure_relaxed_by_dft": {"cubic_cell_side_angstrom": 14.141, "positions_angstrom": {"Ga": [[4.481, 10.549, 10.745], [1.13, 6.609, 13.944], [9.559, 7.603, 11.542], [14.015, 10.819, 5.024], [6.383, 9.905, 5.072], [6.123, 7.956, 11.634], [0.67, 7.388, 5.933], [13.201, 6.645, 11.19], [7.636, 4.66, 10.288], [1.56, 3.865, 6.754], [10.85, 5.645, 8.648], [2.469, 7.56, 11.127], [13.951, 3.485, 13.334], [10.777, 3.914, 11.806], [11.516, 10.339, 2.14], [2.844, 9.78, 5.626], [3.044, 1.215, 8.776], [4.975, 7.093, 8.819], [5.513, 3.858, 7.55], [2.719, 1.123, 12.302], [1.553, 8.294, 3.057], [1.434, 12.596, 10.968], [12.922, 11.65, 13.539], [3.342, 1.789, 4.849]], "Se": [[10.307, 7.219, 1.496], [11.953, 2.221, 13.051], [2.345, 12.916, 13.283], [12.039, 9.504, 4.444], [3.201, 0.482, 2.822], [2.411, 5.326, 12.179], [11.018, 12.682, 2.15], [10.907, 11.927, 5.193], [8.485, 3.734, 12.301], [0.237, 1.837, 6.871], [9.013, 0.977, 4.84], [9.52, 10.004, 7.037], [7.938, 8.443, 6.316], [7.375, 2.97, 8.683], [8.32, 11.414, 8.61], [5.562, 11.913, 12.459], [1.765, 10.718, 3.519], [4.975, 0.116, 9.527], [2.76, 7.515, 1.224], [11.293, 6.26, 12.589], [5.635, 2.533, 0.212], [5.756, 6.126, 6.809], [13.008, 12.923, 5.544], [8.991, 4.024, 3.034], [0.86, 0.208, 3.03], [6.304, 1.506, 2.296], [11.873, 1.553, 2.595], [4.702, 10.945, 6.423], [5.517, 5.727, 10.862], [1.215, 0.873, 10.371], [3.25, 3.636, 8.566], [7.902, 8.235, 13.111], [11.987, 9.729, 9.538], [0.415, 8.325, 12.191], [6.325, 5.988, 1.059], [14.025, 5.514, 7.112], [9.34, 9.284, 1.897], [0.214, 13.589, 14.068], [10.431, 1.646, 6.629], [2.907, 7.434, 4.996], [5.485, 8.937, 3.032], [12.623, 7.452, 8.937], [2.505, 3.969, 4.567], [7.073, 11.924, 2.189], [10.72, 12.564, 13.929], [7.896, 14.05, 1.621], [14.133, 2.401, 2.964], [10.278, 13.896, 10.724], [13.616, 5.255, 0.777], [11.549, 3.51, 5.825], [4.011, 8.839, 12.489], [2.648, 7.439, 8.808], [11.785, 3.721, 9.648], [13.23, 9.674, 0.693], [9.603, 6.209, 3.51], [0.718, 9.65, 6.97], [2.131, 0.429, 6.598], [9.869, 13.207, 8.498], [8.185, 0.461, 11.498], [7.924, 11.664, 4.374], [1.881, 2.512, 14.032], [6.154, 9.218, 9.506], [4.962, 1.471, 11.476], [2.628, 11.24, 9.474], [8.816, 6.685, 9.44], [10.586, 3.108, 1.383], [13.505, 7.477, 3.804], [0.379, 4.574, 11.049], [10.153, 5.297, 6.394], [5.61, 2.589, 5.386], [7.698, 12.219, 11.609], [6.919, 0.578, 5.737], [4.524, 4.415, 0.983], [13.258, 11.982, 11.181], [6.195, 6.693, 3.275], [10.426, 9.84, 11.258]]}}, "run_times": ["melt and quench on a learned NEP in LAMMPS, and an anneal on PET-MAD-S 1.6, 6 runs (100 atoms): 703 to 1,238 s each on 4 vCPUs (AMD EPYC, Intel Xeon).", "r²SCAN+rVV10 relaxation in VASP, 6 runs (100 atoms): 1,036 to 2,419 s each on 16 vCPUs (AMD EPYC, Intel Xeon).", "a step, with no result, 4 runs: 77 to 114 s each on 16 vCPUs (AMD EPYC, Intel Xeon).", "r²SCAN+rVV10 elastic constants in VASP, 5 runs (100 atoms): 776 to 1,651 s each on 16 vCPUs (AMD EPYC, Intel Xeon).", "HSE06 levels in VASP, 4 runs (100 atoms): 168 to 1,018 s each on 16 vCPUs (AMD EPYC, Intel Xeon).", "r²SCAN optical spectrum in VASP, 4 runs (100 atoms): 503 to 793 s each on 16 vCPUs (AMD EPYC, Intel Xeon).", "r²SCAN+rVV10 elastic constants in VASP, with no result: 343 s on 16 vCPUs (AMD EPYC)."]}